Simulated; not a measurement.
{"formula": "CrPt9Sn2", "space_group": "P4/mmm", "property": "magnetic ground state among collinear orders", "method": {"name": "r²SCAN", "program": "dft", "known_error": "On metals of V to Ni other than oxides and halides in our tests, it told rightly whether a magnet has a net moment or is an antiferromagnet in 82 of 96, made strong magnets' net moments 14% too large on average, and gave moments to 13 of 22 that have no magnetic order. Its competing phases and elements may have used any of our builds. Put on one zero, their energies agreed within 0.13 meV per atom in nine of ten, but about one magnetic run in fifty ended in another state."}, "notes": ["The moments are spins alone, and a site's is that within a sphere whose radius is about 0.4 of its atom's shortest bond.", "The values with spin–orbit coupling rest on a further run, with no atom moved and the spins started along c. All the others leave it out.", "The polarisation is averaged over about 0.1 eV.", "Moments that are too large can reverse the polarisation's sign, as they do in iron.", "r²SCAN puts the magnetic metals Cr, Fe and Co too low in energy beside many of their compounds, so one that has been made can seem unstable, most of all where that element is among its competing phases.", "In our tests r²SCAN made most magnetic metals' net moments too large, a few by over half. A weak moment can be several times too large, and even a large one may not be real."], "caution": "Some of these results are doubtful; see the notes after them.", "structure": {"cell": {"a": 3.98, "c": 11.984}, "sites": [["Cr", "1a", 0, 0, 0], ["Pt", "1c", 0.5, 0.5, 0], ["Pt", "2e", 0, 0.5, 0.5], ["Pt", "2h", 0.5, 0.5, 0.3309], ["Pt", "4i", 0, 0.5, 0.1594], ["Sn", "2g", 0, 0, 0.3277]], "relaxed_in": "r²SCAN", "starting_structure": "a calculated one from the Alexandria database"}, "values": {"magnetic_order": "ferromagnetic", "kind_of_order_is_decided_in_this_method": true, "net_moment_μB_per_formula_unit": 3.23, "magnetisation_T": 0.2, "site_moments_μB": {"Cr": 3.19}, "spin_polarisation_at_fermi_level_percent": 51, "with_spin_orbit": {"sizes_of_spin_moments_μB": {"Cr": 3.2}, "net_spin_moment_μB_per_formula_unit": 3.31}, "without_it_on_the_same_k_points": {"sizes_of_spin_moments_μB": {"Cr": 3.2}, "net_spin_moment_μB_per_formula_unit": 3.41}, "list_of_orders": [{"order": "parallel spins", "energy_meV_per_magnetic_atom": 0}, {"order": "spins opposed in none of the Cr–Cr pairs at 3.98 Å and all at 11.98 Å", "energy_meV_per_magnetic_atom": 9.0}, {"order": "spins opposed in 1/4 of the Cr–Cr pairs at 3.98 Å and none at 11.98 Å", "energy_meV_per_magnetic_atom": 36}, {"order": "spins opposed in all of the Cr–Cr pairs at 3.98 Å and all at 11.98 Å", "energy_meV_per_magnetic_atom": 57}]}, "ground_state": {"method": "r²SCAN", "program": "dft", "energy_above_hull_meV_per_atom": 22}, "notes_on_the_results": {"notes": ["By their coarse meshes of k-points, the list's energies can be several meV off.", "This is the lowest state found from seven collinear starts. The list's distances and energies, per Cr, are from rougher runs with fewer k-points, on the structure relaxed from parallel spins. With the full k-points, and relaxed only where that promised a gain, the best other state lies 7.2 meV per Cr higher. The list leaves out further states, from +66 up."]}}